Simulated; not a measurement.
{"formula": "Zr2Pt3Au3", "space_group": "R32", "property": "orbital make-up of the electronic states", "method": {"name": "r²SCAN, with Löwdin's projections of the states", "program": "our DFT code", "known_error": "In our tests on 61 crystals, our DFT code and VASP agreed within 0.05 eV on a centre and 1 point on a share nine times in ten, but another choice of orbitals often changes a share by 10 to 60% of itself, and typically moves a centre by 0.1 eV, or by 0.3 for an early metal's d and 0.7 for a metal's p."}, "notes": ["Our DFT code projects the states on free atoms' orbitals, made orthogonal by Löwdin's method, and our own script averages over energy, so counts and shares are approximate.", "A shell's centre is the mean energy of the middle 80% of its filled states, over all its element's atoms, and its marks are the means around their 10% and 90% points. Its count includes its share of the bonds, so a formally empty shell has one too.", "Energies are from the Fermi level, and states are counted down to −12 eV, or −17 for Zr 4d. A shell may have gaps between its marks, so its centre is a mean and needn't be a level. Weight in a distant band can pull a mark far out, and the centre too.", "Densities of states are of both spins, and are converged to about 5%, except beside narrow peaks and in dips. Those at the Fermi level are averaged over about 0.1 eV, so beside a steep edge they take in its tail.", "The rest of the states lies in shells that aren't named, such as most elements' outer s, or in no orbital, as between the atoms. Most metals' empty p shells aren't projected on, so their neighbours' counts and shares take in part of that weight.", "These states are calculated without spin–orbit coupling, which would split Au 5d and Pt 5d."], "values": {"filled_shells": {"Zr 4d": {"electrons_per_atom": 3.0, "centre_eV": -3.08, "lower_mark_eV": -6.4, "upper_mark_eV": -0.5}, "Pt 5d": {"electrons_per_atom": 9.0, "centre_eV": -3.51, "lower_mark_eV": -6.0, "upper_mark_eV": -1.8}, "Au 5d": {"electrons_per_atom": 9.6, "centre_eV": -4.98, "lower_mark_eV": -6.5, "upper_mark_eV": -2.6}}, "states_at_the_fermi_level_per_eV_per_atom": 0.41, "mean_states_per_eV_per_atom_in_ranges_from_the_fermi_level": {"−1.5 to 0 eV": 0.39, "−0.3 to 0 eV": 0.43, "0 to 0.3 eV": 0.29, "0 to 1.5 eV": 0.41}, "shares_at_the_fermi_level_percent": {"Zr 4d": 40, "Pt 5d": 27, "Au 5d": 8, "the rest": 25}, "states_at_the_fermi_level_per_eV_per_atom_of_its_element": {"Zr 4d": 0.66, "Pt 5d": 0.29, "Au 5d": 0.093}}, "structure": {"cell": {"a": 7.702, "c": 8.255}, "sites": [["Zr", "6c", 0, 0, 0.2205], ["Pt", "9d", 0.2941, 0, 0], ["Au", "9e", 0.7476, 0, 0.5]], "relaxed_in": "r²SCAN", "starting_structure": "a calculated one from the Alexandria database"}, "ground_state": {"method": "r²SCAN", "program": "our DFT code", "energy_above_hull_meV_per_atom": 60, "magnetic_order": "none"}, "notes_on_the_results": {"notes": ["Within 1.5 eV of the Fermi level the density of states, per eV and atom and averaged over about 0.1 eV, is highest (0.82) at the upper end of that range. Within 1.5 eV of the Fermi level it is lowest (0.25) at +0.55 eV."]}, "run_times": {"this_property": ["Our DFT code, r²SCAN single point with density of states (8 atoms, 7×7×7 k-mesh, 13×13×13 k-mesh for the density of states): 36 s on 16 vCPUs (AMD EPYC)."]}}